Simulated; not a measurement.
{"formula": "YOsH5", "space_group": "Cmcm", "property": "band gap under pressure", "method": {"name": "r²SCAN, from cells of slightly less and more volume with the shape and atoms relaxed, at 0 K", "program": "dft", "known_error": "In our tests of r²SCAN on nine mostly stiff crystals without moments, the gap's dE/d ln V was on average 1.0 eV from the measured one and its dE/dP 7 meV per GPa, though a soft crystal's error per GPa can be many times that."}, "notes": ["The slopes leave out spin–orbit coupling, which can change them.", "The remaining notes are on the crystal's structure and ground state.", "The gap in r²SCAN is typically 20 to 30% too narrow, by our tests.", "With spin–orbit coupling a gap in r²SCAN is usually too narrow, so it needn't be nearer the real one than the gap without."], "caution": "Some of these results are doubtful; see the notes after them.", "structure": {"cell": {"a": 4.774, "b": 8.319, "c": 6.135}, "sites": [["Y", "4c", 0, 0.3309, 0.25], ["Os", "4a", 0, 0, 0], ["H", "4c", 0, 0.8894, 0.25], ["H", "16h", 0.2373, 0.3737, 0.5662]], "relaxed_in": "r²SCAN", "starting_structure": "a guess, made by putting other elements into another crystal's structure, and relaxing or resizing it with learned potentials"}, "values": {"gap_slope_with_pressure_meV_per_GPa": null, "gap_slope_with_log_volume_eV": null, "least_direct_gap_slope_with_log_volume_eV": -0.33, "hydrostatic_bulk_modulus_GPa": 91.6}, "ground_state": {"method": "r²SCAN", "program": "dft", "energy_above_hull_meV_per_atom": 0, "band_gap_eV": 1.8, "band_gap_with_spin_orbit_eV": 1.66, "magnetic_order": "none"}, "notes_on_the_results": {"notes": ["With 2% less and more volume (steps of 0.02 in ln V), and the shape and atoms relaxed, the pressure changes by +1.90 and −1.76 GPa, which is a bulk modulus of 91.6 GPa. Each 1% of volume changes a by 0.28%, b by 0.44% and c by 0.28%.", "The r²SCAN gap changes by +5 meV when squeezed and by −23 meV when stretched. Those make no single slope, as the top of the valence bands moves to another k-point when squeezed. The squeezed side alone gives a dE/d ln V of −0.27 eV and the stretched side −1.13, and neither counts as a result.", "The least direct gap changes by +6 meV when squeezed and by −7 meV when stretched, so its dE/d ln V is −0.33 eV and its dE/dP is 3.6 meV per GPa.", "A slope of under 1 eV in the volume is within the method's error, so even its sign is unsure."]}, "run_times": {"this_property": ["r²SCAN relaxation in a fixed cell, 6 runs (14 atoms, 320 k-points): from 6 s (2 steps) to 16 s (4 steps) on 16 vCPUs (Intel Xeon), summing to 55 s.", "r²SCAN single point with band energies, 3 runs (14 atoms): from 10 s (90 k-points, bands at 48 k-points) to 12 s (72 k-points, bands at 47 k-points) on 4 vCPUs (Intel Xeon), summing to 32 s.", "Together these used 17 vCPU-minutes."]}}